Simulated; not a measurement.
{"formula": "NdVO4", "space_group": "I4_1/amd", "property": "the band gap in LAK, TASK, mTASK or HLE17, semilocal stand-ins for a hybrid", "method": {"name": "a meta-GGA made for gaps, starting from the crystal as relaxed in r²SCAN", "program": "VASP 6.6.1", "settings": {"functional": "LAK"}, "run_in": "LAK", "in_general": "Each meta-GGA is self-consistent on the ground state's structure and magnetic order, without spin–orbit coupling. In our tests against measured gaps, mean errors for s–p semiconductors and wide-gap insulators were: TASK +0.1 and −0.5 eV, mTASK +0.4 and +0.5, LAK −0.2 and −2.4, HLE17 −0.3 and −1.7, and r²SCAN −0.6 and −2.5. All were low for oxides with empty d shells, and TASK averaged −0.7 in oxides and fluorides. VASP gives the levels, and our own scripts find the band edges. Any check in GPAW calls Libxc through a wrapper of our own for LAK and HLE17, and makes some of its PAW files afresh.", "caveats": ["Our PAW files hold the 4f electrons of Nd in the core, as those of a trivalent ion, so its 4f moments and levels are left out unless a method treats that shell by name."]}, "structure": {"origin_choice": 2, "cell": {"a": 7.362, "c": 6.437}, "sites": [["Nd", "4a", 0, 0.75, 0.125], ["V", "4b", 0, 0.25, 0.375], ["O", "16h", 0, 0.0708, 0.2062]], "relaxed_in": "r²SCAN", "starting_structure": "a measured one from the Crystallography Open Database"}, "values": {"band_gap_in_LAK_in_eV": 3.47, "excess_of_the_least_direct_gap_over_the_band_gap_in_LAK_in_eV": 0}, "notes_on_the_results": {"notes": ["Band gap in LAK, by VASP, on the structure that r²SCAN gave: 3.47 eV, direct, at Γ.", "Band gap in r²SCAN itself, by our DFT code in the ground state: 3.38 eV, direct, at Γ."]}, "run_times": {"this_calculation": ["VASP, LAK ground state and band-edge search (12 atoms, 45 k-points): 3.2 min on 16 vCPUs (Intel Xeon)."]}}